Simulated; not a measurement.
{"formula": "TlPbGaS3", "space_group": "Cmcm", "property": "band gap", "method": {"name": "HSE06, without phonons or spin–orbit coupling, but for the values that name the coupling", "program": "dft", "known_error": "In our tests on 56 compounds of Tl, Pb or Bi, HSE06 without spin–orbit coupling missed the measured gap by 0.5 eV on average, and was usually too wide."}, "notes": ["HSE06's band edges were sought on its k-mesh, at points where the ground state's bands lie at or near their edges, and where its own levels pointed to a narrower gap. So a place that symmetry doesn't fix is usually taken from those bands, and is only rough.", "The change that spin–orbit coupling makes to the gap is from HSE06 made self-consistent with it.", "In our tests on 16 gaps under 4 eV, HSE06 with the coupling was 0.2 eV narrower than measured on average, and it can be 1 eV narrower in an ionic crystal.", "Coordinates of k are in the reciprocal axes of the conventional cell."], "structure": {"cell": {"a": 3.946, "b": 14.066, "c": 11.505}, "sites": [["Tl", "4c", 0, 0.2595, 0.25], ["Pb", "4a", 0, 0, 0], ["Ga", "4c", 0, 0.5505, 0.25], ["S", "4c", 0, 0.9503, 0.25], ["S", "8f", 0, 0.3627, 0.5872]], "relaxed_in": "r²SCAN+rVV10", "starting_structure": "a calculated one from the Open Quantum Materials Database"}, "values": {"band_gap_eV": 1.57, "gap_type": "indirect", "valence_top_at": "zone-boundary point k = (0, 1, 0)", "conduction_bottom_at": "near k = (0, 0.33, 0)", "least_direct_gap_eV": 1.83, "least_direct_gap_at": "Γ", "band_gap_with_spin_orbit_eV": 1.39, "least_direct_gap_with_spin_orbit_eV": 1.53}, "ground_state": {"method": "r²SCAN+rVV10", "program": "dft", "energy_above_hull_meV_per_atom": 94, "band_gap_eV": 1.21, "band_gap_with_spin_orbit_eV": 1.07, "magnetic_order": "none"}, "run_times": {"this_property": ["HSE06 single point with band energies, 2 runs (12 atoms): 10 s (12 k-points, bands at 3 k-points) and 53 s (81 k-points, bands at 8 k-points) on 16 vCPUs (Intel Xeon).", "HSE06+SOC single point with band energies (12 atoms, 12 k-points, bands at 3 k-points): 87 s on 16 vCPUs (Intel Xeon).", "Together these used 40 vCPU-minutes."]}}